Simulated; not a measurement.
{"formula": "La4O4S3", "space_group": "Amm2", "property": "band gap under pressure", "method": {"name": "r²SCAN, from cells of slightly less and more volume with the shape and atoms relaxed, at 0 K", "program": "dft", "known_error": "In our tests of r²SCAN on nine mostly stiff crystals without moments, the gap's dE/d ln V was on average 1.0 eV from the measured one and its dE/dP 7 meV per GPa, though a soft crystal's error per GPa can be many times that."}, "notes": ["The remaining notes are on the crystal's structure and ground state.", "The gap in r²SCAN is typically 20 to 30% too narrow, by our tests."], "structure": {"cell": {"a": 8.478, "b": 4.038, "c": 12.91}, "sites": [["La", "2a", 0, 0, 0], ["La", "2b", 0.5, 0, 0.0188], ["La", "4c", 0.2349, 0, 0.6938], ["O", "2a", 0, 0, 0.5921], ["O", "2b", 0.5, 0, 0.6209], ["O", "4c", 0.2435, 0, 0.0922], ["S", "2a", 0, 0, 0.3158], ["S", "4c", 0.3732, 0, 0.3573]], "relaxed_in": "r²SCAN", "starting_structure": "a calculated one, made by putting other elements into a structure from the Materials Project or the Crystallography Open Database and relaxing it with the learned potential PET-OMat"}, "values": {"gap_slope_with_pressure_meV_per_GPa": 15.4, "gap_slope_with_log_volume_eV": -1.3, "least_direct_gap_slope_with_log_volume_eV": -1.3, "hydrostatic_bulk_modulus_GPa": 84.5}, "ground_state": {"method": "r²SCAN", "program": "dft", "energy_above_hull_meV_per_atom": 1, "band_gap_eV": 2.67, "magnetic_order": "none"}, "notes_on_the_results": {"notes": ["With 2% less and more volume (steps of 0.02 in ln V), and the shape and atoms relaxed, the pressure changes by +1.76 and −1.62 GPa, which is a bulk modulus of 84.5 GPa. Each 1% of volume changes a by 0.36%, b by 0.23% and c by 0.41%.", "The r²SCAN gap changes by +25 meV when squeezed and by −27 meV when stretched, so dE/d ln V is −1.30 eV and dE/dP is 15.4 meV per GPa.", "The gap stays direct, so the least direct gap has nearly the same slope."]}, "run_times": {"this_property": ["r²SCAN relaxation in a fixed cell, 6 runs (11 atoms, 162 k-points): from 14 s (2 steps) to 22 s (5 steps) on 16 vCPUs (AMD EPYC), summing to 1.8 min.", "r²SCAN single point with band energies, 3 runs (11 atoms, 48 k-points, bands at 30 k-points): 22 s each on 4 vCPUs (AMD EPYC), summing to 66 s.", "Together these used 32 vCPU-minutes."]}}